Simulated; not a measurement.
{"formula": "WS2", "space_group": "P6_3/mmc", "property": "point defect", "of": {"defect": "interstitial Zn"}, "method": {"name": "DD-RSH-CAM supercell at one k-point, with the atoms relaxed from where r²SCAN+rVV10 left them after a search in PBEsol, and corrected for its size, with r²SCAN+rVV10's changes of energy in a larger supercell of 114 atoms", "program": "VASP 6.6.1, with our DFT code for the band gap and the permittivities, and pydefect 0.10.1 for the correction", "known_error": "This sort of defect wasn't checked systematically, but donors' levels deeper than 0.1 eV were 0.4 eV from measured ones on average, and anion vacancies' 0.2 eV; those tests had no larger supercell and no relaxation in the hybrid. This method failed a later check on impurities of many sorts, though it would have passed without the cases in Ge. It missed 6 of 24 measured levels, and we allowed at most a fifth. With each missed one put at a band edge, it was off by 19% of the gap on average, and a guess of mid-gap by 28%. That leaves out 82 more, which it hadn't settled or hadn't been run for. Of the 17 in hosts other than Ge it missed 3, and was off by 14%, against that guess's 25%."}, "notes": ["Charges from +2 to 0 were calculated, in a supercell of 54 atoms whose images lie 9.5 Å apart. There, at one mean-value k-point, away from Γ, VASP relaxed eight defect structures with PBEsol, and then, with r²SCAN+rVV10, the best at each charge that the defect held. A relaxation stops, often at its first step in the second functional, once it is predicted to gain under 4 meV more in the first or 8 meV in the second, and that gain is counted. One that runs out of steps may have up to 50 meV left. The size correction (after Kumagai and Oba) uses a static permittivity of 5.4 to 13.3 by axis.", "Each charge's spin was chosen at a k-point that splits degenerate levels, and in PBEsol unless another came close there, so a higher one may be the true one. Only its likeliest places were calculated, so a lower one may have been missed. Only the nearest neighbours are listed, so longer bonds may be left out.", "The remaining notes are on the crystal's structure and ground state.", "The gap in r²SCAN+rVV10 is typically 20 to 30% too narrow, by our tests."], "caution": "Some of these results are doubtful; see the notes after them.", "values": {"host_band_gap_eV": 1.62, "stable_charges": [2, 1, 0], "further_charges_may_be_stable": true, "transition_levels": [{"charges": "+2/+1", "above_valence_band_eV": 0.63, "below_conduction_band_eV": 0.98}, {"charges": "+1/0", "above_valence_band_eV": 1.01, "below_conduction_band_eV": 0.61}], "capture_of_a_carrier": {"charge_before": 2, "captures": "electron", "zero_phonon_line_eV": 0.98, "relaxation_energy_eV": 0.04, "mean_phonon_energy_meV": null, "huang_rhys_factor": null, "classical_barrier_to_nonradiative_capture_eV": null, "emission_peak_if_radiative_eV": 0.95, "emission_width_at_300_K_eV": 0.1}}, "structure": {"cell": {"a": 3.17, "c": 12.492}, "sites": [["W", "2c", "1/3", "2/3", 0.25], ["S", "4f", "1/3", "2/3", 0.6249]], "relaxed_in": "r²SCAN+rVV10", "starting_structure": "a measured one from the Crystallography Open Database"}, "ground_state": {"method": "r²SCAN+rVV10", "program": "our DFT code", "energy_above_hull_meV_per_atom": 0, "magnetic_order": "none"}, "notes_on_the_results": {"notes": ["VASP then relaxed the perfect cell and three of the defect's structures in DD-RSH-CAM, on the same lattice but without dispersion forces. The perfect cell's atoms moved by up to 0.02 Å, which gained 0.17 eV, and the defect's structures were given the same moves beforehand. The valence-band top is the perfect cell's highest level, moved by r²SCAN's step from its k-point to the true top. The gap of 1.62 eV is DD-RSH-CAM's by our DFT code on r²SCAN's structure, plus the 0.01 eV by which relaxing widened it at the cell's k-point. These values leave out spin–orbit coupling, which narrows the ground state's gap by 0.05 eV. DD-RSH-CAM's share of exact exchange falls from 100% at short range to 9% at long range, which is the inverse of the crystal's electronic permittivity, and is half way between at 0.3 Å. Where a band edge is made of d levels whose shell isn't full, DD-RSH-CAM's gap can be far too wide: by 1 to 3 eV in the monoxides from MnO to NiO (Liu et al., 2020, J. Phys.: Condens. Matter 32, 015502). In our tests it is 0.7 eV too wide in TiO₂, whose shell is empty, and in LiCoO₂, whose cobalt has no moment, it is 6.5 eV where HSE06 gives 4.2.", "With r²SCAN+rVV10, VASP also relaxed the states that are stable or nearly so in a larger supercell, of 114 atoms whose images lie 13.8 Å apart, and corrected them likewise. That changed their energies by +0.29 eV at +2, +0.03 eV at +1 and −0.07 eV at 0. DD-RSH-CAM wasn't run in that cell, and its energies at those charges are given the same changes. A still larger cell might move a level by up to as much again, either way.", "As the Fermi level rises through the gap, the defect's charge goes from +2 to +1, then 0. (+2/+1) lies 0.63 eV above the valence-band top and 0.98 eV below the conduction-band bottom. (+1/0) lies 1.01 eV above the valence-band top and 0.61 eV below the conduction-band bottom. No negative state was found to be stable in the gap.", "Counting from the valence-band top, the study from r²SCAN+rVV10's energies, in HSE06's gap of 1.6 eV, has (+2/+1) at 0.50 eV; (+1/0) at 0.86 eV. That puts (+2/+1) 1.08 eV and (+1/0) 0.71 eV below HSE06's conduction-band bottom.", "At a charge of +2, it has 6 S at 2.46 Å. At a charge of +1, with one unpaired electron and 79% of the atoms' spin on one Zn and six W, it has 6 S at 2.49 Å. At a charge of 0, it has 6 S at 2.50 Å.", "The defect's own relaxation in DD-RSH-CAM gained 0.00 eV at +2, 0.00 eV at +1 and 0.01 eV at 0.", "At a charge of +2 the defect can capture an electron from the conduction-band bottom, which frees 0.98 eV. The atoms then move, by 2.0 amu^½ Å in mass-weighted distance, and give 0.04 eV to phonons, so the emission peaks at 0.95 eV. They relax too little within the cell for the phonons' energy to be told from noise, but by a classical estimate the band is 0.10 eV wide at half its height at 300 K. As it came, that energy is 29 meV, for a Huang–Rhys factor of 1.3, which is only for information. The two states' parabolas cross 5.9 eV up, which is the classical barrier to capture without light. Any error in DD-RSH-CAM's gap passes into these energies. With so little relaxation the barrier can't be told from noise either. This hybrid's light wasn't checked against measurement.", "No run was made at a negative charge, since the search stops where PBEsol shows no level of the defect's own for more electrons, so such a state isn't ruled out.", "The functionals r²SCAN+rVV10, HSE06 and DD-RSH-CAM agree that this defect can turn positive (a donor level), and that it is stable at a charge of +2, +1 and 0. A level counts here however deep it is, and needn't dope the crystal. Further charges may be stable in each. Of the levels that can be compared, (+1/0) differs most: r²SCAN+rVV10, HSE06 and DD-RSH-CAM put it 54%, 61% and 62% of the way up their gaps, and differ by 8% of the gap. These results aren't independent: each hybrid starts from r²SCAN+rVV10's structures and spins and tries no other charge, and r²SCAN+rVV10 takes HSE06's band edges.", "Across a series of dopants between the atoms in this crystal, r²SCAN+rVV10, HSE06 and DD-RSH-CAM only partly agree on the trend of the levels that all three give as values. Among 6 dopants, 10 pairs of those levels have the same charges and lie at least 5% of the gap apart in some functional, and all three put 7 of these pairs in the same order. That leaves out any level that one of them doesn't settle, on which they may agree less. On whether a dopant can turn positive, negative, both or neither anywhere in the gap, they agree for 10 of the 11 whose stable charges all three give."]}, "run_times": {"this_property": ["Our DFT code, r²SCAN DFPT permittivity and Born charges with their ground state (6 atoms, 243 k-points, further k-points of its own for the field's response): 30 s on 4 vCPUs (AMD EPYC).", "Our DFT code, RPA@r²SCAN dielectric matrix at one q-point with its ground state (6 atoms, 9 k-points, 976 empty bands, 150 eV screening cutoff): 7 s on 16 vCPUs (AMD EPYC).", "Our DFT code, DD-RSH-CAM single point (6 atoms, 243 k-points): 22 s on 16 vCPUs (AMD EPYC).", "Our DFT code, DD-RSH-CAM's screened stand-in single point with band energies (6 atoms, 243 k-points, bands at 4 k-points): 52 s on 16 vCPUs (AMD EPYC).", "Our DFT code, r²SCAN single point, 2 runs (6 atoms): 5 s (98 k-points) and 5 s (432 k-points) on 4 vCPUs (AMD EPYC).", "Our DFT code, r²SCAN single point with band energies, 4 runs (6 atoms): from 4 s (98 k-points, bands at 7 k-points) to 5 s (98 k-points, bands at 21 k-points) on 4 vCPUs (AMD EPYC), summing to 18 s.", "Our DFT code, HSE06 single point with band energies (6 atoms, 243 k-points, bands at 4 k-points): 33 s on 16 vCPUs (AMD EPYC).", "Our DFT code, r²SCAN DFPT Γ-point phonons, permittivity and Born charges with their ground state (6 atoms, 243 k-points, further k-points of its own for the field's response): 18 s on 16 vCPUs (AMD EPYC).", "pydefect, finite-size charge corrections, 13 runs: 2 to 3 s each on 4 vCPUs (AMD EPYC), summing to 32 s.", "Its runs, timed or not, include those on the perfect crystal, and the semilocal search for the defect's structures."]}}